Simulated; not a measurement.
{"formula": "InGa3", "space_group": "Fm-3m", "property": "orbital make-up of the electronic states", "method": {"name": "r²SCAN, with Löwdin's projections of the states", "program": "our DFT code", "known_error": "In our tests on 61 crystals, our DFT code and VASP agreed within 0.05 eV on a centre and 1 point on a share nine times in ten, but another choice of orbitals often changes a share by 10 to 60% of itself, and typically moves a centre by 0.1 eV, or by 0.3 for an early metal's d and 0.7 for a metal's p."}, "notes": ["Our DFT code projects the states on free atoms' orbitals, made orthogonal by Löwdin's method, and our own script averages over energy, so counts and shares are approximate.", "A shell's centre is the mean energy of the middle 80% of its filled states, over all its element's atoms, and its marks are the means around their 10% and 90% points. Its count includes its share of the bonds, so a formally empty shell has one too.", "Energies are from the Fermi level, and states are counted down to −17 eV. A shell may have gaps between its marks, so its centre is a mean and needn't be a level. Weight in a distant band can pull a mark far out, and the centre too.", "Densities of states are of both spins, and are converged to about 5%, except beside narrow peaks and in dips. Those at the Fermi level are averaged over about 0.1 eV, so beside a steep edge they take in its tail.", "The rest of the states lies in shells that aren't named, such as most elements' outer s, or in no orbital, as between the atoms.", "These states are calculated without spin–orbit coupling, which would split In 5p."], "structure": {"cell": {"a": 6.88}, "sites": [["In", "4a", 0, 0, 0], ["Ga", "4b", 0.5, 0.5, 0.5], ["Ga", "8c", 0.25, 0.25, 0.25]], "relaxed_in": "r²SCAN", "starting_structure": "a calculated one from the Alexandria database"}, "values": {"filled_shells": {"In 5s": {"electrons_per_atom": 1.1, "centre_eV": -4.8, "lower_mark_eV": -9.5, "upper_mark_eV": -1.0}, "In 5p": {"electrons_per_atom": 1.7, "centre_eV": -4.41, "lower_mark_eV": -9.1, "upper_mark_eV": -0.7}, "Ga 4s": {"electrons_per_atom": 1.3, "centre_eV": -4.99, "lower_mark_eV": -9.4, "upper_mark_eV": -1.2}, "Ga 4p": {"electrons_per_atom": 1.7, "centre_eV": -4.04, "lower_mark_eV": -8.9, "upper_mark_eV": -0.6}}, "states_at_the_fermi_level_per_eV_per_atom": 0.38, "mean_states_per_eV_per_atom_in_ranges_from_the_fermi_level": {"−1.5 to 0 eV": 0.38, "−0.3 to 0 eV": 0.36, "0 to 0.3 eV": 0.4, "0 to 1.5 eV": 0.43}, "shares_at_the_fermi_level_percent": {"Ga 4p": 56, "Ga 4s": 20, "In 5p": 13, "In 5s": 8, "the rest": 2}, "states_at_the_fermi_level_per_eV_per_atom_of_its_element": {"In 5s": 0.13, "In 5p": 0.19, "Ga 4s": 0.1, "Ga 4p": 0.28}}, "ground_state": {"method": "r²SCAN", "program": "our DFT code", "energy_above_hull_meV_per_atom": 166, "magnetic_order": "none"}, "notes_on_the_results": {"notes": ["Within 1.5 eV of the Fermi level the density of states, per eV and atom and averaged over about 0.1 eV, is highest (0.48) at the upper end of that range. Within 1.5 eV of the Fermi level it is lowest (0.34) at −0.25 eV.", "The remaining notes are on the crystal's structure and ground state.", "Another structure of this formula, one from Alexandria in space group Cmcm, lies 90 meV per atom below the crystal."]}, "run_times": {"this_property": ["Our DFT code, r²SCAN single point with density of states (4 atoms, 9×9×9 k-mesh, 17×17×17 k-mesh for the density of states): 16 s on 4 vCPUs (Intel Xeon)."]}}